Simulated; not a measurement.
{"formula": "C6H6AgNO4", "space_group": "P2_1/c", "property": "relaxed structure and formation energy", "method": {"name": "r²SCAN+rVV10", "program": "dft", "known_error": "On molecular and organic crystals with hydrogen in our tests, none with a Hubbard U, it put 14 formation energies 0.1 eV per atom below their measured enthalpies, and made volumes 5% too small, on average. Its competing phases and elements may have used any of our builds. Put on one zero, their energies agreed within 0.13 meV per atom in nine of ten, but about one magnetic run in fifty ended in another state."}, "notes": ["The hull is built from a list of measured and predicted phases of these elements, in the same method. Most of those were relaxed by a learned potential and then loosely by DFT, which in a few left the potential's cell as it was.", "In our tests the cohesive energies of 22 transition metals missed by 0.4 eV per atom on average, and a compound carries its elements' errors in proportion.", "The formation energy leaves out zero-point energy, which matters with so much hydrogen.", "An organic compound can lie far above the hull and still keep, since its bonds change only over high barriers.", "The groups are judged by their atoms' distances, and leave out bonds to metals.", "A label such as C1 counts that element's sites, in the structure's order.", "The formation energy is relative to fcc Ag, graphite, O₂ molecules, N₂ molecules and H₂ molecules.", "Our list of phases has no other structure of this formula, so none was compared.", "r²SCAN+rVV10 puts Cu's and Ag's filled d levels too high, so such a compound's gap is typically 0.6 to 1.1 eV too narrow, and can close."], "caution": "Some of these results are doubtful; see the notes after them.", "values": {"formation_energy_eV_per_atom": -0.382, "energy_above_hull_meV_per_atom": 301, "cohesive_energy_eV_per_atom": 4.81, "band_gap_eV": 1.99, "gap_is_direct": true, "least_direct_gap_eV": 1.99, "density_g_per_cm3": 2.58, "volume_Å3_per_atom": 9.43, "magnetic_order": "none", "covalent_groups_of_non_metals_per_formula_unit": {"C6H4NO3": 1, "H2O": 1}, "dimensions_of_bonding": 3, "is_polar": false, "nearest_neighbours_Å": {"O–H": 0.97, "C–H": 1.08, "C–O": 1.26, "O–N": 1.31, "C–C": 1.37, "Ag–O": 2.19}, "neighbours": {"Ag": "4 O (3 at 2.19 to 2.40 and 1 at 2.85 Å) and 2 Ag at 2.74 and 3.10 Å [AgO₄, with angles of 82 to 166°; 2 more O at 3.30 to 3.32 Å]", "C1 and C5": "1 H at 1.08 to 1.09 Å and 2 C at 1.37 to 1.39 Å (C–C–C 120°)", "C2": "2 O at 1.26 Å (127° apart) and 1 C at 1.49 Å", "C3 and C6": "1 H at 1.08 Å, 1 N at 1.36 Å and 1 C at 1.37 to 1.38 Å (N–C–C 120 to 121°)", "C4": "3 C (2 at 1.39 and 1 at 1.49 Å)", "O1 and O3": "1 C at 1.26 Å and 1 Ag at 2.19 to 2.20 Å (C–O–Ag 122 to 123°)", "O2": "2 H at 0.97 Å (102° apart)", "O4": "1 N at 1.31 Å and 2 Ag at 2.40 and 2.85 Å", "N": "1 O at 1.31 Å and 2 C at 1.36 Å", "H1, H3, H5 and H6": "1 C at 1.08 to 1.09 Å", "H2 and H4": "1 O at 0.97 Å, facing 1 O at 1.92 to 1.94 Å (O–H···O 160 to 161°)"}, "shortest_distances_of_other_pairs_Å": {"Ag–C": 3.05}, "lowest_mixture_of_other_formulas": [{"formula": "NH4HCO3", "space_group": "Pccn", "share_of_atoms": 0.556, "formation_energy_eV_per_atom": -0.965, "structure_is_from": "the Materials Project"}, {"formula": "C", "share_of_atoms": 0.264}, {"formula": "H2O", "space_group": "R-3", "share_of_atoms": 0.083, "formation_energy_eV_per_atom": -1.067, "structure_is_from": "the Materials Project"}, {"formula": "Ag", "share_of_atoms": 0.056}, {"formula": "CO2", "space_group": "Pa-3", "share_of_atoms": 0.042, "formation_energy_eV_per_atom": -1.384, "structure_is_from": "the Materials Project"}], "energy_above_that_mixture_meV_per_atom": 301}, "measured": ["The calculation began from the structure of COD 7201015 (Du et al., CrystEngComm, 2009, doi:10.1039/b903074c).", "Measured: volume 9.99 Å³/atom (296 K, diffraction)."], "structure": {"cell": {"a": 3.455, "b": 17.269, "c": 11.396, "beta": 93}, "sites": [["Ag", "4e", 0.1899, 0.0294, 0.4075], ["C", "4e", 0.1549, 0.708, 0.4484], ["C", "4e", 0.1487, 0.647, 0.9229], ["C", "4e", 0.2266, 0.635, 0.4065], ["C", "4e", 0.2344, 0.7269, 0.8817], ["C", "4e", 0.3951, 0.7379, 0.7733], ["C", "4e", 0.4621, 0.6884, 0.2336], ["O", "4e", 0.0139, 0.141, 0.481], ["O", "4e", 0.1691, 0.0824, 0.867], ["O", "4e", 0.2468, 0.5923, 0.8576], ["O", "4e", 0.4386, 0.5561, 0.2602], ["N", "4e", 0.3749, 0.6259, 0.2994], ["H", "4e", 0.0299, 0.7131, 0.5331], ["H", "4e", 0.021, 0.5887, 0.698], ["H", "4e", 0.1671, 0.5826, 0.4542], ["H", "4e", 0.3071, 0.0363, 0.8432], ["H", "4e", 0.4128, 0.1754, 0.3491], ["H", "4e", 0.4741, 0.6888, 0.7201]], "relaxed_in": "r²SCAN+rVV10", "before_relaxation": {"source": "a measured one from the Crystallography Open Database", "space_group": "P2_1/c", "cell": {"a": 3.577, "b": 17.335, "c": 11.596, "beta": 90.73}, "sites": [["Ag", "4e", 0.1448, 0.0306, 0.3981], ["C", "4e", 0.1421, 0.7105, 0.4444], ["C", "4e", 0.1439, 0.6445, 0.9239], ["C", "4e", 0.2125, 0.6389, 0.4014], ["C", "4e", 0.2273, 0.7242, 0.8796], ["C", "4e", 0.3896, 0.7348, 0.7729], ["C", "4e", 0.4548, 0.6929, 0.2322], ["O", "4e", 0.0071, 0.1407, 0.4802], ["O", "4e", 0.1684, 0.0792, 0.8689], ["O", "4e", 0.2323, 0.5907, 0.8595], ["O", "4e", 0.4255, 0.5607, 0.2558], ["N", "4e", 0.3647, 0.6306, 0.2964], ["H", "4e", 0.0372, 0.7159, 0.5169], ["H", "4e", 0.0455, 0.5583, 0.6214], ["H", "4e", 0.1553, 0.5954, 0.4448], ["H", "4e", 0.3415, 0.0507, 0.8431], ["H", "4e", 0.4386, 0.1862, 0.3398], ["H", "4e", 0.4545, 0.6922, 0.7287]]}}, "notes_on_the_results": {"notes": ["DFT reaches this structure both by itself and after a learned potential has taken the relaxation's first steps. No distortion of lower symmetry was looked for, except any that an order of spins or orbitals brings, so the crystal may be unstable against one.", "Its volume ends 6% smaller than in the measured structure from which it began.", "Through its 4 O, Ag shares corners with 2 Ag (Ag–O–Ag 82°). That count leaves out C and N.", "The crystal's strongest bonds, judged by their lengths, formed layers before its relaxation, and now form a three-dimensional network. A bond that joins them, Ag–Ag, has shortened from 3.61 to 3.10 Å.", "The relaxed crystal is itself among the listed phases, and the Materials Project or the COD lists a sample in its space group.", "No moments survive from a start with parallel spins.", "The band gap is direct, at the zone-boundary point k = (0.5, 0, 0). The valence bands are as high at a point near k = (0.29, 0, −0.45), to within 0.01 eV. Here k is in the reciprocal axes of the conventional cell."]}, "run_times": {"relaxation_and_ground_state": ["The learned potential PET-MAD, first guess at the structure, which DFT may not use (72 atoms): 47 s on 4 vCPUs (AMD EPYC).", "r²SCAN+rVV10 single point, 2 runs (72 atoms, 16 k-points, spin-polarised): 25 to 28 s each on 16 vCPUs (AMD EPYC).", "r²SCAN+rVV10 relaxation, 3 runs (72 atoms): from 31 s (10 k-points, 12 steps) to 41 s (16 k-points, 12 steps) on 16 vCPUs, summing to 1.7 min.", "r²SCAN+rVV10 single point with band energies, 2 runs (72 atoms, 16 k-points): 32 s (bands at 47 k-points) and 33 s (bands at 52 k-points) on 16 vCPUs (AMD EPYC).", "Together these used 62 vCPU-minutes."]}}